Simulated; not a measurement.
{"formula": "Ta2NbW", "space_group": "P4/mmm", "property": "relaxed structure and formation energy", "method": {"name": "r²SCAN", "program": "dft", "known_error": "On alloys and other crystals with few anions or none in our tests, it missed measured formation enthalpies by 0.05 eV per atom and volumes by 1.5% on average. Its competing phases and elements may have used any of our builds. Put on one zero, their energies agreed within 0.13 meV per atom in nine of ten, but about one magnetic run in fifty ended in another state."}, "notes": ["A learned potential took the relaxation's first steps, and DFT finished it. No distortion of lower symmetry was looked for, except any that an order of spins or orbitals brings, so the crystal may be unstable against one.", "The values with spin–orbit coupling rest on a further run, with no atom moved. All the others leave it out.", "The hull is built from a list of measured and predicted phases of these elements, in the same method. Most of those were relaxed by a learned potential and then loosely by DFT, which in a few left the potential's cell as it was.", "In our tests the cohesive energies of 22 transition metals missed by 0.4 eV per atom on average, and a compound carries its elements' errors in proportion.", "The states at the Fermi level are averaged over about 0.1 eV.", "The formation energy is relative to bcc Ta, bcc Nb and bcc W."], "caution": "Some of these results are doubtful; see the notes after them.", "structure": {"cell": {"a": 4.616, "c": 3.259}, "sites": [["Ta", "2e", 0, 0.5, 0.5], ["Nb", "1a", 0, 0, 0], ["W", "1c", 0.5, 0.5, 0]], "relaxed_in": "r²SCAN", "before_relaxation": {"source": "a calculated one from the Alexandria database", "space_group": "P4/mmm", "cell": {"a": 4.625, "c": 3.286}, "sites": [["Ta", "2e", 0, 0.5, 0.5], ["Nb", "1a", 0, 0, 0], ["W", "1c", 0.5, 0.5, 0]]}}, "values": {"formation_energy_eV_per_atom": -0.039, "energy_above_hull_meV_per_atom": 20, "cohesive_energy_eV_per_atom": 7.62, "band_gap_eV": 0.0, "states_at_fermi_level_per_eV_per_atom": 1.04, "unenhanced_sommerfeld_coefficient_mJ_per_K2_per_mol_of_atoms": 2.46, "density_g_per_cm3": 15.27, "volume_Å3_per_atom": 17.36, "magnetic_order": "none", "formation_energy_with_spin_orbit_eV_per_atom": -0.037, "band_gap_with_spin_orbit_eV": 0.0, "states_at_fermi_level_with_spin_orbit_per_eV_per_atom": 1.06, "dimensions_of_bonding": 3, "is_polar": false, "nearest_neighbours_Å": {"Ta–Nb": 2.83, "Ta–W": 2.83}, "neighbours": {"Ta": "4 Nb at 2.83 Å, 4 W at 2.83 Å and 6 Ta at 3.26 Å", "Nb": "8 Ta at 2.83 Å, 2 Nb at 3.26 Å and 4 W at 3.26 Å", "W": "8 Ta at 2.83 Å, 2 W at 3.26 Å and 4 Nb at 3.26 Å"}, "lowest_mixture_of_other_formulas": [{"formula": "Ta2W", "space_group": "I4/mmm", "share_of_atoms": 0.75, "formation_energy_eV_per_atom": -0.079, "structure_is_from": "Alexandria"}, {"formula": "Nb", "share_of_atoms": 0.25}], "energy_above_that_mixture_meV_per_atom": 20}, "notes_on_the_results": {"notes": ["Another structure of this formula, one from Alexandria in space group Fm-3m, lies 10 meV per atom below the crystal. That structure has a formation energy of −0.049 eV per atom and 17.4 Å³ per atom, and is listed with 4 atoms in its primitive cell. On its own mesh of k-points, that structure's gap is zero in r²SCAN.", "No lower state came from starting with parallel or opposed spins."]}, "run_times": {"relaxation_and_ground_state": ["The learned potential PET-MAD, first guess at the structure, which DFT may not use (4 atoms): 14 s on 4 vCPUs (AMD EPYC).", "r²SCAN single point, 15 runs: from 6 s (4 atoms, 448 k-points, light settings) to 24 s (8 atoms, 224 k-points, spin-polarised, light settings) on 4 vCPUs (Intel Xeon), summing to 2.9 min.", "r²SCAN relaxation (4 atoms, 512 k-points, 4 steps): 10 s on 4 vCPUs (Intel Xeon).", "r²SCAN relaxation (4 atoms, 2,800 k-points, 5 steps): 9 s on 16 vCPUs (AMD EPYC).", "r²SCAN single point with band energies (4 atoms, 576 k-points, bands at 282 k-points): 11 s on 4 vCPUs (Intel Xeon).", "r²SCAN single point with density of states (4 atoms, 2,000 k-points): 7 s on 4 vCPUs (AMD EPYC).", "r²SCAN+SOC single point with density of states (4 atoms, 2,000 k-points): 16 s on 16 vCPUs (AMD EPYC).", "Together these used 21 vCPU-minutes."]}}